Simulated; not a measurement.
{"formula": "La5YN6", "space_group": "C2/m", "property": "relaxed structure and formation energy", "method": {"name": "r²SCAN", "program": "dft", "known_error": "On compounds other than oxides and halides in our tests, it missed measured formation enthalpies by 0.06 eV per atom and volumes by 1.6% on average. Its competing phases and elements may have used any of our builds. Put on one zero, their energies agreed within 0.13 meV per atom in nine of ten, but about one magnetic run in fifty ended in another state."}, "notes": ["The hull is built from a list of measured and predicted phases of these elements, in the same method. Most of those were relaxed by a learned potential and then loosely by DFT, which in a few left the potential's cell as it was.", "In our tests the cohesive energies of 22 transition metals missed by 0.4 eV per atom on average, and a compound carries its elements' errors in proportion.", "A label such as La1 counts that element's sites, in the structure's order.", "The formation energy is relative to double hcp La, hcp Y (ferromagnetic in r²SCAN, unlike the real metal; the moments lower that metal by about 40 meV per Y atom) and N₂ molecules.", "Our list of phases has no other structure of this formula, so none was compared."], "caution": "Some of these results are doubtful; see the notes after them.", "values": {"formation_energy_eV_per_atom": -1.566, "energy_above_hull_meV_per_atom": 36, "cohesive_energy_eV_per_atom": 5.94, "band_gap_eV": 0.31, "gap_is_direct": true, "least_direct_gap_eV": 0.31, "density_g_per_cm3": 6.68, "volume_Å3_per_atom": 17.97, "magnetic_order": "none", "dimensions_of_bonding": 3, "is_polar": false, "nearest_neighbours_Å": {"Y–N": 2.53, "La–N": 2.58}, "neighbours": {"La1": "6 N (4 at 2.61 and 2 at 2.69 Å), 10 La (4 at 3.69, 4 at 3.70 and 2 at 3.74 Å) and 2 Y at 3.70 Å [LaN₆ octahedron, angles 86 to 94°]", "La2": "6 N (2 at 2.58, 2 at 2.61 and 2 at 2.73 Å), 10 La at 3.65 to 3.74 Å and 2 Y at 3.69 Å [LaN₆ octahedron]", "La3": "6 N (4 at 2.63 and 2 at 2.65 Å), 9 La (6 at 3.70, 2 at 3.71 and 1 at 3.72 Å) and 3 Y (1 at 3.70 and 2 at 3.71 Å) [LaN₆ octahedron]", "Y": "6 N (4 at 2.53 and 2 at 2.54 Å) and 12 La (4 at 3.69, 4 at 3.70 and 4 at 3.71 Å) [YN₆ octahedron]", "N1": "1 Y at 2.54 Å and 5 La (2 at 2.58, 2 at 2.65 and 1 at 2.69 Å)", "N2": "1 Y at 2.53 Å and 5 La (2 at 2.61, 2 at 2.63 and 1 at 2.73 Å)"}, "lowest_mixture_of_other_formulas": [{"formula": "LaN", "space_group": "I4mm", "share_of_atoms": 0.833, "formation_energy_eV_per_atom": -1.531, "structure_is_from": "our own calculations"}, {"formula": "YN", "space_group": "Fm-3m", "share_of_atoms": 0.167, "formation_energy_eV_per_atom": -1.959, "structure_is_from": "the Materials Project"}], "energy_above_that_mixture_meV_per_atom": 36}, "structure": {"cell": {"a": 6.42, "b": 11.121, "c": 6.408, "beta": 109.45}, "sites": [["La", "2a", 0, 0, 0], ["La", "4g", 0, 0.3361, 0], ["La", "4h", 0, 0.1673, 0.5], ["Y", "2d", 0, 0.5, 0.5], ["N", "4i", 0.2609, 0, 0.7464], ["N", "8j", 0.2417, 0.3397, 0.7436]], "relaxed_in": "r²SCAN", "before_relaxation": {"source": "a calculated one from the Alexandria database", "space_group": "C2/m", "cell": {"a": 6.423, "b": 11.137, "c": 6.412, "beta": 109.36}, "sites": [["La", "2a", 0, 0, 0], ["La", "4g", 0, 0.336, 0], ["La", "4h", 0, 0.1673, 0.5], ["Y", "2d", 0, 0.5, 0.5], ["N", "4i", 0.26, 0, 0.7481], ["N", "8j", 0.2421, 0.3392, 0.7436]]}}, "notes_on_the_results": {"notes": ["A learned potential took the relaxation's first steps, and DFT finished it. Its relaxation looked for no distortion of lower symmetry, except any that an order of spins or orbitals brings. A separate calculation of its harmonic phonons, in the same method, gave an imaginary mode. That may mean that the crystal would distort at 0 K. These values are for the structure as given.", "With a gap as narrow as this crystal's, r²SCAN can put the wrong valley lowest, as it does in Ge.", "Through their 6 N, La1 and La2 each share edges with 10 La and 2 Y, and corners with 4 La (La–N–La 176 to 177°) and 2 Y. Through its 6 N, La3 shares edges with 9 La and 3 Y, and corners with 6 La (La–N–La 176 to 177°). Through its 6 N, Y shares edges with 12 La, and corners with 6 La.", "The LaN in the mixture lies 12 meV per atom below a measured form, which is in space group Fm-3m (COD 1537959).", "No moments survive from a start with parallel spins.", "The band gap is direct, at the zone-boundary point k = (0, 1, 0). Here k is in the reciprocal axes of the conventional cell.", "In r²SCAN, a gap as narrow as this crystal's is often half the real one, or less."]}, "run_times": {"relaxation_and_ground_state": ["The learned potential PET-MAD, first guess at the structure, which DFT may not use (12 atoms): 11 s on 4 vCPUs (Intel Xeon).", "r²SCAN single point, 3 runs (12 atoms): from 20 s (48 k-points, spin-polarised) to 24 s (192 k-points) on 4 vCPUs (AMD EPYC), summing to 67 s.", "r²SCAN relaxation (12 atoms, 100 k-points, 5 steps): 9 s on 16 vCPUs (AMD EPYC).", "r²SCAN single point with band energies (12 atoms, 5×5×5 k-mesh, bands at 189 k-points): 12 s on 16 vCPUs (AMD EPYC).", "r²SCAN single point with band energies (12 atoms, 5×5×5 k-mesh, bands at 15 k-points): 18 s on 4 vCPUs (AMD EPYC).", "Together these used 12 vCPU-minutes."]}}